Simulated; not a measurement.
{"formula": "C3H7N3O5", "space_group": "C2/c", "property": "band gap under pressure", "method": {"name": "r²SCAN+rVV10, from cells of slightly less and more volume with the shape and atoms relaxed, at 0 K", "program": "dft", "known_error": "In our tests of r²SCAN on nine mostly stiff crystals without moments, the gap's dE/d ln V was on average 1.0 eV from the measured one and its dE/dP 7 meV per GPa, though a soft crystal's error per GPa can be many times that."}, "notes": ["Its molecules, chains or layers are only weakly bound to one another, so the modulus, and any slope per GPa, is rough.", "The remaining notes are on the crystal's structure and ground state.", "In a crystal of molecules, the gap in r²SCAN+rVV10 was typically 35 to 45% narrower than by G₀W₀ in our tests."], "caution": "Some of these results are doubtful; see the notes after them.", "structure": {"cell": {"a": 11.784, "b": 6.654, "c": 8.442, "beta": 113.85}, "sites": [["C", "4e", 0, -0.0006, 0.25], ["C", "8f", 0.0753, 0.312, 0.3993], ["H", "4e", 0, 0.5607, 0.25], ["H", "8f", 0.1298, 0.0226, 0.4978], ["H", "8f", 0.1895, 0.3075, 0.0858], ["H", "8f", 0.2341, 0.3238, 0.7495], ["O", "4e", 0, 0.8157, 0.25], ["O", "8f", 0.1409, 0.4059, 0.5295], ["O", "8f", 0.1977, 0.1744, 0.1363], ["N", "4e", 0, 0.4068, 0.25], ["N", "8f", 0.0726, 0.1074, 0.3928]], "relaxed_in": "r²SCAN+rVV10", "starting_structure": "a measured one from the Crystallography Open Database"}, "values": {"gap_slope_with_pressure_meV_per_GPa": -46.4, "gap_slope_with_log_volume_eV": 0.9, "least_direct_gap_slope_with_log_volume_eV": 0.83, "hydrostatic_bulk_modulus_GPa": 19.4}, "ground_state": {"method": "r²SCAN+rVV10", "program": "dft", "energy_above_hull_meV_per_atom": 24, "band_gap_eV": 5.41, "magnetic_order": "none"}, "notes_on_the_results": {"notes": ["With 2% less and more volume (steps of 0.02 in ln V), and the shape and atoms relaxed, the pressure changes by +0.42 and −0.35 GPa, which is a bulk modulus of 19.4 GPa. Each 1% of volume changes a by 0.74%, b by 0.10% and c by 0.34%, and the angles too.", "The r²SCAN+rVV10 gap changes by −18 meV when squeezed and by +17 meV when stretched, so dE/d ln V is 0.90 eV and dE/dP is −46.4 meV per GPa.", "The least direct gap changes by −17 meV when squeezed and by +16 meV when stretched, so its dE/d ln V is 0.83 eV and its dE/dP is −43.0 meV per GPa.", "A slope of under 1 eV in the volume is within the method's error, so even its sign is unsure.", "The remaining notes are on the crystal's structure and ground state.", "Its volume ends 5% smaller than in the measured structure from which it began. The calculation leaves out thermal and zero-point expansion."]}, "run_times": {"this_property": ["r²SCAN+rVV10 relaxation in a fixed cell, 7 runs (36 atoms, 144 k-points): from 8 s (1 step) to 54 s (8 steps) on 16 vCPUs, summing to 3.0 min.", "r²SCAN+rVV10 single point with band energies, 3 runs (36 atoms, 30 k-points): from 5 s (bands at 56 k-points) to 16 s (bands at 52 k-points) on 16 vCPUs, summing to 29 s.", "Together these used 56 vCPU-minutes."]}}